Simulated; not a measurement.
{"formula": "HfSe2Cl12", "space_group": "Fdd2", "property": "orbital make-up of the electronic states", "method": {"name": "r²SCAN+rVV10, with Löwdin's projections of the states", "program": "our DFT code", "known_error": "In our tests on 61 crystals, our DFT code and VASP agreed within 0.05 eV on a centre and 1 point on a share nine times in ten, but another choice of orbitals often changes a share by 10 to 60% of itself, and typically moves a centre by 0.1 eV, or by 0.3 for an early metal's d and 0.7 for a metal's p."}, "notes": ["Our DFT code projects the states on free atoms' orbitals, made orthogonal by Löwdin's method, and our own script averages over energy, so counts and shares are approximate.", "A shell's centre is the mean energy of the middle 80% of its filled states, over all its element's atoms, and its marks are the means around their 10% and 90% points. Its count includes its share of the bonds, so a formally empty shell has one too.", "Energies are from the valence-band top, and states are counted down to −17 eV. A shell may have gaps between its marks, so its centre is a mean and needn't be a level. Weight in a distant band can pull a mark far out, and the centre too.", "The shares of the highest filled and the lowest empty state are means over any states that are degenerate with them. Those within 0.3 eV can differ, since a flatter band nearby can outweigh that state.", "The rest of the states lies in shells that aren't named, such as most elements' outer s, or in no orbital, as between the atoms. Most metals' empty p shells aren't projected on, so their neighbours' counts and shares take in part of that weight.", "These states are calculated without spin–orbit coupling, which would split Hf 5d and Se 4p.", "The remaining notes are on the crystal's structure and ground state.", "In a crystal of molecules, the gap in r²SCAN+rVV10 was typically 35 to 45% narrower than by G₀W₀ in our tests."], "structure": {"cell": {"a": 11.572, "b": 12.636, "c": 21.527}, "sites": [["Hf", "8a", 0, 0, 0], ["Se", "16b", 0.0089, 0.2198, 0.5821], ["Cl", "16b", 0.1141, 0.1644, 0.5045], ["Cl", "16b", 0.1184, 0.1595, 0.6569], ["Cl", "16b", 0.1211, 0.1595, 0.9996], ["Cl", "16b", 0.1189, 0.4065, 0.0799], ["Cl", "16b", 0.1204, 0.4188, 0.5814], ["Cl", "16b", 0.1242, 0.1697, 0.1718]], "relaxed_in": "r²SCAN+rVV10", "starting_structure": "a measured one from the Crystallography Open Database"}, "values": {"filled_shells": {"Hf 5d": {"electrons_per_atom": 2.4, "centre_eV": null, "lower_mark_eV": null, "upper_mark_eV": -1.2}, "Se 4p": {"electrons_per_atom": 2.9, "centre_eV": null, "lower_mark_eV": null, "upper_mark_eV": -3.8}, "Cl 3p": {"electrons_per_atom": 5.3, "centre_eV": -1.59, "lower_mark_eV": -4.2, "upper_mark_eV": -0.3}}, "shares_within_0.3_eV_of_the_valence_band_top_percent": {"Cl 3p": 95, "Se 4p": 1, "the rest": 4}, "shares_within_0.3_eV_of_the_conduction_band_bottom_percent": {"Cl 3p": 43, "Se 4p": 42, "Hf 5d": 5, "the rest": 10}, "shares_of_the_highest_filled_state_percent": {"Cl 3p": 99}, "shares_of_the_lowest_empty_state_percent": {"Cl 3p": 43, "Se 4p": 42, "Hf 5d": 4, "the rest": 11}}, "ground_state": {"method": "r²SCAN+rVV10", "program": "our DFT code", "energy_above_hull_meV_per_atom": 0, "magnetic_order": "none"}, "notes_on_the_results": {"notes": ["Part of Hf 5d lies far down, among the s bands, which pull its lower mark down to −13.6 eV, and can pull its centre too, which comes out at −3.48 eV, so neither is given as a value.", "Part of Se 4p lies far down, among the s bands, which pull its lower mark down to −14.1 eV, and can pull its centre too, which comes out at −5.88 eV, so neither is given as a value."]}, "run_times": {"this_property": ["Our DFT code, r²SCAN+rVV10 single point with density of states (30 atoms, 4×4×4 k-mesh, 7×7×7 k-mesh for the density of states): 4.6 min on 16 vCPUs (Intel Xeon)."]}}